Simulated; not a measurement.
{"step": "NiCp(NO)* → Ni(NO)* + (Cp)*", "covered_by": "N(CH3)2*, 3 in the cell, or 2.6 a nm²", "abbreviations": {"Cp": "cyclopentadienyl, C5H5"}, "face": "NiSi(111)", "about": "Part of a network of reactions for the thermal atomic layer deposition of NiSi on itself. The slab was cut from the crystal at rev-vdW-DF2's lattice (a = 5.156, b = 3.364, c = 5.600 Å), and is 8.2 Å thick, with its lowest 57% of atoms held and Ni and Si outermost. In rev-vdW-DF2 it had the lowest surface energy, by only 1 to 3%, of 39 endings of 9 low-index faces that aren't polar, each in its smallest cell, at chemical potentials midway between those of the film's equilibria with its two neighbouring solids. In rev-vdW-DF2's tests of this slab with Cl, CO and an adatom, a finer k-mesh than the energies' moved an energy of adsorption by up to 0.01 eV (0.8%), a wider cell (where the site was the same) by 0.009 eV (0.7%), and more held layers by 0.03 eV (2.3%), where the percentages are of those energies' mean size.", "method": "Plane-wave PAW DFT in our DFT code. rev-vdW-DF2 made the structures and vibrations, from starts that learned potentials proposed, and r²SCAN+rVV10, optB88-vdW and RPBE are single points on those structures. optB88-vdW is close kin to rev-vdW-DF2, so their agreement shows little. RPBE has no dispersion, so it binds large fragments too weakly, to the slab and to each other. A star marks what is adsorbed. Energies are electronic, with no zero-point energy unless they say so. PET-MAD ran with D3 dispersion. The slab is Ni42Si48, with its lowest 51 atoms held, in a cell of 1.16 nm² by 25 Å, with a dipole correction. Its k-mesh is 2×2 shifted for structures and 3×3 shifted for energies, which are extrapolated from a Gaussian smearing of 0.2 eV. Each energy had a search for lower electronic states. rev-vdW-DF2's also tested for a magnet, and the other methods have spin only where it found one. In a bond or a structure the slab's atoms are marked (s) and the layer's (l), and z is from the slab's highest atom under the layer alone. Atoms count as bonded within 1.22 times the sum of their covalent radii plus 0.1 Å, and hollows of different stacking aren't told apart. Wavenumbers are with the slab held still, so by the reduced mass the stretch of a bond to one of its atoms is too low, by up to about half where that atom is much the lighter. The layer is held still too, so the stretch of a heavy atom's bond to one of its light atoms can be several times too low. The layer's copies are spectators, and whatever the equation names is added to them. Every structure has that same count, which stay whole on the slab but are arranged anew, and its energy is taken against the layer alone, as its own search arranged it, which needn't be the lowest way. What is added can squeeze the spectators into the rest of a small cell, which can cost more than on a wide face at this coverage. Only a metal atom that is added, bare or in a complex, may bond to spectators, and not if one of its ligands is their like. Any other bond to one counts as another species, and so as another step. Whether such a layer would form, or last at a process's temperature, isn't tested here. Each reactant and product is at its lowest found, in a cell of its own with the whole layer. But NiCp(NO)* was sought by landing the free molecule, so a lower form may lie behind a barrier. A path may pass through such a form, and the values still count from the given one.", "the_layer_alone_in_rev-vdW-DF2": {"copies_by_their_bonds": {"N to 1 Si": 3}}, "search": "The learned potential PET-MAD began 64 scans, tried tops in 128 further arrangements of the spectators, and refined the lowest. DFT tried 4 of its lowest paths, and a lower one may exist. Moves between sites, of the spectators too, are taken to be faster than the step.", "known_errors": ["Against 15 barriers of small molecules on Ru, Rh, Ir and NiAl, derived from measurements (three are those of functionals that match molecular beams, one of them RPBE), the mean absolute error was 0.41 eV (46% of the mean size) in rev-vdW-DF2, 0.50 (55%) in r²SCAN+rVV10, 0.35 (39%) in optB88-vdW and 0.16 (18%) in RPBE. On average rev-vdW-DF2 put the 7 from the gas 0.56 eV (77%) too low, the 5 splittings on the surface 0.29 eV (31%) too low and the 3 recombinations 0.28 eV (22%) too high. In rev-vdW-DF2, 29 differences between them of over 0.2 eV (0.87 on average) were 58% off, and 86% had the right sign. So rev-vdW-DF2 missed our pass mark (0.2 eV and 25%, with differences under 50% off and 85% right in sign). RPBE met it. Trends between faces are barely tested. No measured case had a halogen, a precursor or a large ligand, or was on Mo or a silicide.", "In all 26 whole reactions that were checked against tabulated enthalpies (of metal halides, carbonyls and RuO₄), all four methods put the way from the gaseous precursor to the film too far uphill, by a mean 1.6 to 1.9 eV a molecule (47% to 57% of the mean size). Their spread doesn't show this error, and how it's shared among the steps is unknown.", "That check is of clean faces. Among spectators only two values were checked, water's binding among O on Ru and CO's barrier to burning among O on Rh (with 0.44 of a layer, against the measured 0.5), and the mean absolute error was 0.18 eV (20% of the mean size) in rev-vdW-DF2, 0.33 (37%) in r²SCAN+rVV10, 0.18 (21%) in optB88-vdW and 0.27 (30%) in RPBE. These are too few for a pass.", "A lower arrangement may exist. A fragment that is no step's reactant has seldom had such a start.", "Of 161 random states and tops on covered faces, a search twice as long from another seed found one lower by over 0.1 eV for 29 (18%), by 1.12 eV at most, and only a higher one for 25. It found one for 1 of the 2 that had none.", "In 14 random cases with no spin in the narrower cells, VASP's r²SCAN+rVV10 gave the saddles' heights over their two ends within 0.008 eV of this program's on average (1.0% of their mean size), and 0.04 eV at worst."], "outcome": "On the lowest proposed path DFT couldn't converge this step's saddle, so the barrier is only an estimate, which may be too high or too low. The top is no stationary point: DFT relaxed it with its reacting coordinates held where PET-MAD's path was highest, and with springs on any other bond within the adsorbate that was about to part. ", "top_above_the_reactants_eV": {"clean": {"rev-vdW-DF2": 1.15, "r²SCAN+rVV10": 1.25, "optB88-vdW": 1.18, "RPBE": 1.53}}, "top_above_the_free_molecule_eV": {"clean": {"rev-vdW-DF2": -1.62, "r²SCAN+rVV10": -2.02, "optB88-vdW": -1.68, "RPBE": 0.2}}, "entrance": "PET-MAD pressed the molecule through the layer onto the slab and lifted it off in several ways, and DFT relaxed only the highest point of the lowest one or two, with the height of its centre held and springs that keep its bonds from stretching far, which can raise it. A point whose layer then moved by over 0.8 Å is passed over, so the easiest way in may be lower. It lay 5.5 Å from the slab, and at -0.21 eV against the free molecule in rev-vdW-DF2. So no clear barrier over the gas was seen, but the potential may hide one further in. The layer moved by up to 0.6 Å in that relaxation, so a point further in may lie higher.", "in_rev-vdW-DF2": {"apart": {"NiCp(NO)*": "Ni to 2 Si; N to 1 Ni and 1 Si; O to 1 Si"}, "at_the_top": {"bonds_to_the_slab_Å": {"Ni1–Si(s)": [2.21, 2.28, 2.62], "Ni1–Ni(s)": [2.65, 2.71, 2.73], "C10–Ni(s)": [2.24], "N12–Si(s)": [1.74, 2.29], "N12–Ni(s)": [2.06], "O13–Si(s)": [1.72]}, "own_bonds_Å": {"C2–C4": 1.41, "C4–C6": 1.4, "Ni1–C8": 2.06, "C6–C8": 1.43, "C2–C10": 1.43, "C8–C10": 1.47, "Ni1–N12": 1.9, "N12–O13": 1.45}, "bader_charge_e": -2.12, "bader_charges_e": {"Ni1": 0.08, "C2": -0.08, "C4": -0.04, "C6": -0.03, "C8": -0.15, "C10": -0.14, "N12": -1.02, "O13": -0.94}, "work_function_eV": {"the_layer_alone": 3.89, "with_it": 3.88}, "to_the_nearest_spectators_Å": ["H9–H(l) 2.31", "O13–H(l) 2.31", "H11–H(l) 2.35"]}}, "notes": ["In RPBE the reactant lies above the free molecule at this structure, so barriers and rates from that state mean little there."], "doubts": ["Some of these results are doubtful; see the notes after them."], "notes_on_the_results": {"doubts": ["In rev-vdW-DF2 2 of 6 starts of NiCp(NO)* didn't stay as they were. The lowest of those became NiCpN* + O*, 2.40 eV below the given state, which may be short-lived."]}, "run_times": ["a search for a fragment's layers with the learned potential PET-MAD (162 atoms): 6,460 s on 16 vCPUs (AMD EPYC).", "anneals by molecular dynamics, and relaxations with a learned potential, and not DFT (117 atoms): 95 s on one shared H100.", "relaxations with a learned potential, and not DFT (117 atoms): 3 s on one shared H100.", "rev-vdW-DF2 relaxation of a slab in our DFT code, 5 runs (117 atoms): 111 to 395 s each on 16 vCPUs (AMD EPYC, Intel Xeon).", "rev-vdW-DF2 single point on a slab in our DFT code, with a search for lower electronic states, 3 runs (117 to 130 atoms): 65 to 272 s each on 16 vCPUs (AMD EPYC, Intel Xeon).", "a search for a fragment's poses with the learned potential PET-MAD (103 atoms): 1,452 s on 16 vCPUs (AMD EPYC).", "a search for a step's saddles with the learned potential PET-MAD, 2 runs (103 to 130 atoms): 5,847 to 5,890 s each on 16 vCPUs (AMD EPYC, Intel Xeon).", "a search for a fragment's poses among spectators with the learned potential PET-MAD (130 atoms): 1,362 s on 16 vCPUs (AMD EPYC).", "rev-vdW-DF2 search for a saddle and its ends in our DFT code, with the learned potential PET-MAD choosing the steps (130 atoms): 2,574 s on 16 vCPUs (Intel Xeon).", "r²SCAN+rVV10 single point on a slab in our DFT code, with a search for lower electronic states, 2 runs (117 to 130 atoms): 180 to 199 s each on 16 vCPUs (AMD EPYC, Intel Xeon).", "optB88-vdW single point on a slab in our DFT code, with a search for lower electronic states, 2 runs (117 to 130 atoms): 64 s each on 16 vCPUs (AMD EPYC).", "RPBE single point on a slab in our DFT code, with a search for lower electronic states, 2 runs (117 to 130 atoms): 49 to 91 s each on 16 vCPUs (AMD EPYC, Intel Xeon).", "rev-vdW-DF2 force constants of an adsorbate by finite differences in our DFT code, 3 runs (130 atoms): 792 to 1,803 s each on 16 vCPUs (Intel Xeon)."]}